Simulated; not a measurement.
{"formula": "PbC2O4·2H2O", "space_group": "Pnma", "property": "spin–orbit splittings at the band edges", "method": {"name": "r²SCAN with spin–orbit coupling", "program": "dft", "known_error": "In our tests on 11 semiconductors with no atom heavier than tellurium, r²SCAN's split-off energies were typically 5% under the measured ones (in Carrier and Wei, arXiv:cond-mat/0403409), while its gaps are usually too narrow, and its spin splittings have had only one test against measurement (Sakano et al., arXiv:1205.3005)."}, "notes": ["The bands, and so the gap, were made self-consistent with spin–orbit coupling, with no atom moved.", "The crystal has an inversion, which with time reversal keeps every level twofold, so no band's spins are split.", "Coordinates of k are in the reciprocal axes of the conventional cell.", "The remaining notes are on the crystal's structure and ground state.", "The gap in r²SCAN+rVV10 is typically 20 to 30% too narrow, by our tests."], "values": {"r²SCAN_gap_without_the_coupling_eV": 3.3, "r²SCAN_gap_with_the_coupling_eV": 3.25, "valence_top_at": "Γ", "conduction_bottom_at": "near k = (0, 0.17, 0.5)", "valence_spin_splitting_meV": 0, "valence_spin_splitting_coefficient_α_eV_Å": 0, "conduction_spin_splitting_meV": 0, "conduction_spin_splitting_coefficient_α_eV_Å": 0}, "structure": {"cell": {"a": 9.454, "b": 7.719, "c": 7.426}, "sites": [["Pb", "4c", 0.099, 0.25, 0.0443], ["H", "8d", 0.1034, 0.6515, 0.672], ["H", "8d", 0.1645, 0.1494, 0.4564], ["C", "8d", 0.1304, 0.6493, 0.2744], ["O", "4c", 0.1154, 0.25, 0.5052], ["O", "4c", 0.3627, 0.25, 0.2405], ["O", "8d", 0.0486, 0.5746, 0.1655], ["O", "8d", 0.2105, 0.5737, 0.3833]], "relaxed_in": "r²SCAN+rVV10", "starting_structure": "a calculated one from the Materials Project"}, "ground_state": {"method": "r²SCAN+rVV10", "program": "dft", "energy_above_hull_meV_per_atom": 55, "magnetic_order": "none"}, "notes_on_the_results": {"notes": ["Without the coupling, neither edge is a threefold level that lies clear of the other bands, so no split-off energy is given."]}, "run_times": {"this_property": ["r²SCAN single point (52 atoms, 3×3×3 k-mesh): 16 s on 4 vCPUs (AMD EPYC).", "r²SCAN single point (52 atoms, 72 k-points): 13 s on 16 vCPUs (AMD EPYC).", "r²SCAN single point with band energies, 2 runs (52 atoms, 3×3×3 k-mesh): 10 s (bands at 8 k-points) and 15 s (bands at 43 k-points) on 16 vCPUs (AMD EPYC).", "r²SCAN+SOC single point with band energies (52 atoms, 3×3×3 k-mesh, with a search for the band edges over many further k-points): 30 s on 16 vCPUs (AMD EPYC).", "Together these used 19 vCPU-minutes."]}}